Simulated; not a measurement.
{"material": "NbB on AlGaSb₂(110)", "family": "metallic compounds on III–V and II–VI semiconductors", "design": {"semiconductor": "AlGaSb2", "face": "(110)", "contact": "NbB"}, "name": "NbB on AlGaSb₂(110)", "semiconductor": "AlGaSb2", "semiconductor_face": "(110)", "contact": "NbB", "contact_structure": "relaxed from COD 1511254", "contact_space_group": "Cmcm", "spin": "none, so any magnetic order is left out", "terminating_element": null, "segregated_element": null, "method": "Periodic cells of alternating semiconductor and contact, each with two interfaces and its own orientation of the contact, which takes the strain. The learned potential PET-MAD chose each cell's endings and arrangement. Our DFT code then relaxed all but the semiconductor's middle in r²SCAN (PAW, 480 eV). A barrier joins r²SCAN's Fermi level to the bulk's HSE06 band edges through the electrostatic potential in that middle, with spin–orbit coupling in the valence edge. It and the interface energy are means of the cell's two interfaces. The interface energy is against the bulk semiconductor and the strained contact, whose strain energy is the learned potential's, at the chemical potentials given, which are in the middle of any range that is left free, and against the pure element for any added atoms. That with no reservoir has each cell at the potentials that favour it least, of those that the two crystals allow with the difference between the two mixed elements held as given. A relaxation has settled once its forces are under 0.12 eV/Å and the next step promises under 0.03 eV, or once they are under 0.35 eV/Å and two steps have gained under 0.03 eV.", "check_against_measurements": {"summary": "This method failed its comparison with measurements on such contacts. Against 47 published barriers of cleanly laid contacts on III–V crystals, nearly all pure metals and two on an antimony-covered face, it was 0.30 eV off (root mean square), and 0.19 eV too low on average. The difference between two contacts on one crystal was 0.22 eV off, which is worse than the 0.17 eV of predicting none, though the difference between two semiconductors under one metal did beat that. These compounds, the ordered alloys and interface energies are unchecked. So these values are this method's, and aren't known to be a real contact's.", "properties": {}}, "notes": ["with one cell, the barrier is that of the arrangement found, and another search could give a different one", "every interface is clean and at 0 K; the search lets the outer 3 to 4 Å of each crystal mix, which for a reactive metal can take up most or all of the contact, as that may be only 11 Å thick", "the search is short and can miss the lowest arrangement, and the barriers have no image lowering or band bending", "the k-mesh is shifted to leave out the zone's centre, so states at a band's very edge aren't sampled; a negative barrier means that the Fermi level lies in the band, and its size is rough", "VASP supplied the band edges' small steps from the k-mesh to the true extrema, and the spin–orbit shift", "the two mixed elements' chemical potentials differ as the energies of formation of AlSb and GaSb do, or as nearly as the contact allows", "AlGaSb₂ is an ordered crystal, which stands for the alloy with equal parts", "a parent compound's calculated gap is 0.2 to 0.4 eV too narrow, so this crystal's is probably narrower than the real alloy's"], "electron_barrier_eV": 0.19, "hole_barrier_eV": 0.66, "hse06_band_gap_eV": 0.85, "interface_energy_J_per_m2": 1.25, "interface_energy_with_no_reservoir_J_per_m2": 1.35, "values_are": "means over the cells", "cells_without_a_result": 0, "barrier_standard_error_eV": 0.14, "barrier_standard_error_is": "from the 0.14 eV by which such a contact's cells usually scatter", "chemical_potentials_against_the_elements_eV": {"Al": -0.3, "Ga": -0.23, "Sb": -0.23, "Nb": -0.85, "B": -0.85}, "cells": [{"contact_face": "(010)", "contact_strains_percent": [-0.9, -2.9], "area_angstrom2": 80.4, "formula": "Al24B48Ga19Nb48Sb39", "electron_barrier_eV": 0.19, "hole_barrier_eV": 0.66, "interface_energy_J_per_m2": 1.25, "k_mesh": [4, 2, 1], "largest_force_eV_per_angstrom": 0.066, "relaxation_settled": true, "thickest_mixed_layer_angstrom": 0.0, "contact_atoms": 96, "contact_atoms_over_3.6_angstrom_from_the_semiconductors": 64, "structure_from_the_learned_potential": {"lattice_angstrom": [[0.0, 6.152, 0.0], [-13.075, 0.0, 0.0], [4.339, 1.548, 42.084]], "species": ["Nb", "Nb", "Nb", "Nb", "Nb", "Nb", "Nb", "Nb", "B", "B", "B", "B", "B", "B", "B", "B", "B", "B", "B", "B", "B", "B", "B", "B", "Nb", "Nb", "Nb", "Nb", "Nb", "Nb", "Nb", "Nb", "Al", "Ga", "Al", "Al", "Al", "Sb", "Sb", "Sb", "Sb", "Sb", "Sb", "Ga", "Ga", "Ga", "Al", "Sb", "Al", "Al", "Sb", "Sb", "Sb", "Sb", "Sb", "Ga", "Ga", "Ga", "Sb", "Al", "Sb", "Al", "Sb", "Al", "Ga", "Sb", "Ga", "Sb", "Ga", "Sb", "Sb", "Al", "Sb", "Al", "Sb", "Al", "Ga", "Sb", "Ga", "Sb", "Ga", "Sb", "Sb", "Al", "Sb", "Al", "Sb", "Al", "Ga", "Sb", "Ga", "Sb", "Ga", "Sb", "Sb", "Sb", "Al", "Al", "Sb", "Al", "Ga", "Ga", "Ga", "Sb", "Sb", "Sb", "Sb", "Sb", "Sb", "Al", "Al", "Al", "Al", "Al", "Nb", "Nb", "Nb", "Nb", "Nb", "Nb", "Nb", "Nb", "B", "B", "B", "B", "B", "B", "B", "B", "B", "B", "B", "B", "B", "B", "B", "B", "Nb", "Nb", "Nb", "Nb", "Nb", "Nb", "Nb", "Nb", "Nb", "Nb", "Nb", "Nb", "Nb", "Nb", "Nb", "Nb", "B", "B", "B", "B", "B", "B", "B", "B", "B", "B", "B", "B", "B", "B", "B", "B", "Nb", "Nb", "Nb", "Nb", "Nb", "Nb", "Nb", "Nb"], "cartesian_positions_angstrom": [[-2.708, 5.114, -19.007], [-5.979, 5.114, -19.007], [-12.507, 5.112, -18.991], [-9.254, 5.112, -18.991], [-9.246, 2.036, -18.987], [-12.516, 2.036, -18.986], [-5.974, 2.035, -18.966], [-2.713, 2.035, -18.966], [-7.613, 3.571, -18.205], [-1.075, 0.5, -18.204], [-7.613, 0.5, -18.205], [-1.074, 3.57, -18.204], [-4.344, 3.572, -18.191], [-4.344, 0.499, -18.19], [-10.88, 3.569, -18.183], [-10.881, 0.5, -18.182], [-1.069, 5.11, -17.316], [-7.616, 5.11, -17.316], [-4.343, 5.112, -17.316], [-7.603, 2.036, -17.249], [-10.879, 5.11, -17.252], [-1.082, 2.036, -17.246], [-10.88, 2.035, -17.242], [-4.342, 2.034, -17.213], [-9.224, 0.499, -16.39], [-9.223, 3.567, -16.385], [-12.535, 0.498, -16.39], [-2.701, 3.622, -16.385], [-5.983, 3.622, -16.385], [-12.534, 3.567, -16.385], [-2.695, 0.441, -16.378], [-5.992, 0.442, -16.378], [-4.341, 2.026, -14.863], [-10.881, 5.118, -14.835], [-10.877, 2.048, -14.674], [-1.128, 2.036, -14.667], [-7.555, 2.038, -14.663], [-4.346, 5.117, -14.371], [-0.883, 5.095, -14.335], [-7.807, 5.101, -14.332], [-10.886, 1.409, -12.039], [-2.101, 1.716, -12.033], [-6.597, 1.717, -12.031], [-4.351, 0.222, -11.932], [-8.61, 6.146, -11.836], [-0.09, 6.143, -11.839], [-10.891, 3.006, -9.871], [-4.352, 4.696, -9.834], [-6.51, 3.131, -9.784], [-2.196, 3.129, -9.786], [-13.056, 4.559, -9.749], [-8.724, 4.559, -9.749], [-10.891, 1.548, -7.641], [-6.526, 1.546, -7.641], [-2.182, 1.548, -7.641], [-4.354, 6.164, -7.612], [-13.065, 6.167, -7.61], [-8.719, 6.167, -7.609], [-8.716, 4.62, -5.448], [-10.896, 3.076, -5.448], [-4.358, 4.62, -5.448], [-6.537, 3.076, -5.448], [0.0, 4.62, -5.448], [-2.179, 3.076, -5.448], [-8.716, 0.0, -3.269], [-10.896, 1.532, -3.269], [-4.358, 0.0, -3.269], [-6.537, 1.532, -3.269], [0.0, 0.0, -3.269], [-2.179, 1.532, -3.269], [-8.716, 4.62, -1.09], [-10.896, 3.076, -1.09], [-4.358, 4.62, -1.09], [-6.537, 3.076, -1.09], [0.0, 4.62, -1.09], [-2.179, 3.076, -1.09], [-8.716, 0.0, 1.09], [-10.896, 1.532, 1.09], [-4.358, 0.0, 1.09], [-6.537, 1.532, 1.09], [0.0, 0.0, 1.09], [-2.179, 1.532, 1.09], [-8.716, 4.62, 3.269], [-10.896, 3.076, 3.269], [-4.358, 4.62, 3.269], [-6.537, 3.076, 3.269], [0.0, 4.62, 3.269], [-2.179, 3.076, 3.269], [-8.716, 0.0, 5.448], [-10.896, 1.532, 5.448], [-4.358, 0.0, 5.448], [-6.537, 1.532, 5.448], [0.0, 0.0, 5.448], [-2.179, 1.532, 5.448], [-8.707, 4.538, 7.576], [-4.377, 4.541, 7.578], [-10.923, 3.11, 7.596], [-2.163, 3.112, 7.596], [-0.004, 4.676, 7.662], [-6.541, 2.983, 7.685], [-8.818, 6.133, 9.652], [-4.268, 6.134, 9.654], [-0.004, 0.203, 9.758], [-10.83, 1.696, 9.846], [-2.251, 1.697, 9.846], [-6.542, 1.389, 9.863], [-9.564, 5.091, 12.143], [-3.518, 5.093, 12.144], [-0.004, 5.121, 12.2], [-9.864, 2.041, 12.478], [-3.219, 2.044, 12.479], [-6.54, 2.059, 12.493], [-6.54, 5.133, 12.676], [-0.006, 2.039, 12.696], [-11.427, 0.45, 14.203], [-1.66, 0.45, 14.204], [-11.433, 3.634, 14.212], [-1.655, 3.635, 14.214], [-8.201, 3.57, 14.22], [-4.886, 3.57, 14.222], [-8.206, 0.516, 14.222], [-4.881, 0.515, 14.224], [-0.007, 2.045, 15.04], [-6.544, 5.119, 15.051], [-6.545, 2.043, 15.078], [-9.823, 2.046, 15.086], [-3.266, 2.045, 15.087], [-0.008, 5.121, 15.145], [-9.808, 5.12, 15.149], [-3.282, 5.12, 15.151], [-6.544, 0.506, 16.009], [-6.544, 3.581, 16.012], [-0.007, 0.509, 16.016], [-0.006, 3.58, 16.018], [-9.812, 3.58, 16.041], [-9.813, 0.509, 16.041], [-3.276, 3.58, 16.042], [-3.275, 0.509, 16.042], [-11.453, 2.044, 16.796], [-1.636, 2.044, 16.797], [-8.169, 5.12, 16.82], [-4.919, 5.12, 16.82], [-8.179, 2.044, 16.822], [-4.91, 2.044, 16.823], [-11.448, 5.122, 16.837], [-1.641, 5.122, 16.838], [-0.006, 3.583, 18.672], [-9.812, 3.583, 18.674], [-6.543, 3.583, 18.672], [-3.274, 3.583, 18.674], [-0.006, 0.508, 18.674], [-9.811, 0.507, 18.675], [-6.543, 0.507, 18.672], [-3.275, 0.507, 18.675], [-11.446, 2.046, 19.455], [-8.177, 2.045, 19.457], [-4.91, 2.045, 19.457], [-1.64, 2.046, 19.456], [-11.447, 5.12, 19.459], [-8.178, 5.121, 19.458], [-4.909, 5.121, 19.458], [-1.64, 5.12, 19.459], [-11.446, 3.583, 20.461], [-8.177, 3.583, 20.46], [-4.909, 3.583, 20.46], [-1.64, 3.583, 20.461], [-11.446, 0.508, 20.457], [-8.177, 0.507, 20.459], [-4.909, 0.507, 20.459], [-1.64, 0.508, 20.457], [-9.811, 2.046, 21.24], [-6.543, 2.046, 21.243], [-3.274, 2.046, 21.24], [-0.005, 2.046, 21.24], [-9.811, 5.121, 21.241], [-6.543, 5.12, 21.243], [-3.274, 5.121, 21.24], [-0.005, 5.12, 21.241]]}, "structure_relaxed_in_r2scan": {"lattice_angstrom": [[0.0, 6.152, 0.0], [-13.075, 0.0, 0.0], [4.337, 1.549, 42.078]], "species": ["Nb", "Nb", "Nb", "Nb", "Nb", "Nb", "Nb", "Nb", "B", "B", "B", "B", "B", "B", "B", "B", "B", "B", "B", "B", "B", "B", "B", "B", "Nb", "Nb", "Nb", "Nb", "Nb", "Nb", "Nb", "Nb", "Al", "Ga", "Al", "Al", "Al", "Sb", "Sb", "Sb", "Sb", "Sb", "Sb", "Ga", "Ga", "Ga", "Al", "Sb", "Al", "Al", "Sb", "Sb", "Sb", "Sb", "Sb", "Ga", "Ga", "Ga", "Sb", "Al", "Sb", "Al", "Sb", "Al", "Ga", "Sb", "Ga", "Sb", "Ga", "Sb", "Sb", "Al", "Sb", "Al", "Sb", "Al", "Ga", "Sb", "Ga", "Sb", "Ga", "Sb", "Sb", "Al", "Sb", "Al", "Sb", "Al", "Ga", "Sb", "Ga", "Sb", "Ga", "Sb", "Sb", "Sb", "Al", "Al", "Sb", "Al", "Ga", "Ga", "Ga", "Sb", "Sb", "Sb", "Sb", "Sb", "Sb", "Al", "Al", "Al", "Al", "Al", "Nb", "Nb", "Nb", "Nb", "Nb", "Nb", "Nb", "Nb", "B", "B", "B", "B", "B", "B", "B", "B", "B", "B", "B", "B", "B", "B", "B", "B", "Nb", "Nb", "Nb", "Nb", "Nb", "Nb", "Nb", "Nb", "Nb", "Nb", "Nb", "Nb", "Nb", "Nb", "Nb", "Nb", "B", "B", "B", "B", "B", "B", "B", "B", "B", "B", "B", "B", "B", "B", "B", "B", "Nb", "Nb", "Nb", "Nb", "Nb", "Nb", "Nb", "Nb"], "cartesian_positions_angstrom": [[-2.708, 5.098, -19.007], [-5.978, 5.098, -19.007], [-12.508, 5.098, -19.0], [-9.252, 5.098, -19.0], [-9.237, 2.021, -18.978], [-12.524, 2.021, -18.978], [-5.977, 2.018, -18.964], [-2.709, 2.019, -18.964], [-7.613, 3.557, -18.2], [-1.072, 0.485, -18.203], [-7.614, 0.484, -18.202], [-1.073, 3.557, -18.201], [-4.343, 3.555, -18.171], [-4.343, 0.484, -18.173], [-10.88, 3.556, -18.169], [-10.88, 0.489, -18.172], [-1.072, 5.096, -17.317], [-7.613, 5.096, -17.316], [-4.343, 5.095, -17.313], [-7.6, 2.021, -17.253], [-10.88, 5.098, -17.273], [-1.085, 2.021, -17.253], [-10.88, 2.025, -17.233], [-4.343, 2.015, -17.212], [-9.231, 0.491, -16.392], [-9.227, 3.555, -16.391], [-12.53, 0.491, -16.392], [-2.676, 3.617, -16.391], [-6.01, 3.615, -16.391], [-12.534, 3.555, -16.391], [-2.67, 0.422, -16.382], [-6.016, 0.422, -16.381], [-4.341, 2.026, -14.865], [-10.88, 5.093, -14.865], [-10.881, 2.066, -14.644], [-1.104, 2.053, -14.644], [-7.586, 2.054, -14.642], [-4.345, 5.136, -14.433], [-0.811, 5.095, -14.289], [-7.88, 5.095, -14.284], [-10.891, 1.449, -12.017], [-2.091, 1.713, -12.049], [-6.617, 1.711, -12.045], [-4.354, 0.19, -11.989], [-8.639, 6.158, -11.827], [-0.07, 6.158, -11.827], [-10.892, 3.017, -9.842], [-4.354, 4.709, -9.848], [-6.519, 3.134, -9.801], [-2.19, 3.133, -9.802], [-13.053, 4.575, -9.741], [-8.732, 4.575, -9.742], [-10.894, 1.533, -7.627], [-6.523, 1.545, -7.643], [-2.189, 1.545, -7.643], [-4.356, 6.16, -7.618], [-13.073, 6.169, -7.61], [-8.714, 6.168, -7.61], [-8.716, 4.62, -5.448], [-10.896, 3.076, -5.448], [-4.358, 4.62, -5.448], [-6.537, 3.076, -5.448], [0.0, 4.62, -5.448], [-2.179, 3.076, -5.448], [-8.716, 0.0, -3.269], [-10.896, 1.532, -3.269], [-4.358, 0.0, -3.269], [-6.537, 1.532, -3.269], [0.0, 0.0, -3.269], [-2.179, 1.532, -3.269], [-8.716, 4.62, -1.09], [-10.896, 3.076, -1.09], [-4.358, 4.62, -1.09], [-6.537, 3.076, -1.09], [0.0, 4.62, -1.09], [-2.179, 3.076, -1.09], [-8.716, 0.0, 1.09], [-10.896, 1.532, 1.09], [-4.358, 0.0, 1.09], [-6.537, 1.532, 1.09], [0.0, 0.0, 1.09], [-2.179, 1.532, 1.09], [-8.716, 4.62, 3.269], [-10.896, 3.076, 3.269], [-4.358, 4.62, 3.269], [-6.537, 3.076, 3.269], [0.0, 4.62, 3.269], [-2.179, 3.076, 3.269], [-8.716, 0.0, 5.448], [-10.896, 1.532, 5.448], [-4.358, 0.0, 5.448], [-6.537, 1.532, 5.448], [0.0, 0.0, 5.448], [-2.179, 1.532, 5.448], [-8.706, 4.571, 7.571], [-4.371, 4.571, 7.571], [-10.914, 3.116, 7.618], [-2.163, 3.116, 7.618], [-0.001, 4.698, 7.674], [-6.538, 3.031, 7.645], [-8.766, 6.181, 9.634], [-4.312, 6.181, 9.635], [-0.002, 0.169, 9.828], [-10.815, 1.703, 9.872], [-2.263, 1.704, 9.873], [-6.539, 1.495, 9.829], [-9.444, 5.1, 12.08], [-3.636, 5.099, 12.082], [-0.004, 5.13, 12.276], [-9.835, 2.063, 12.468], [-3.249, 2.063, 12.469], [-6.542, 2.064, 12.484], [-6.543, 5.11, 12.666], [-0.006, 2.03, 12.691], [-11.404, 0.428, 14.21], [-1.682, 0.428, 14.21], [-11.414, 3.616, 14.23], [-1.671, 3.617, 14.23], [-8.195, 3.556, 14.218], [-4.891, 3.556, 14.218], [-8.195, 0.51, 14.223], [-4.891, 0.509, 14.222], [-0.006, 2.021, 15.047], [-6.543, 5.108, 15.072], [-6.543, 2.034, 15.068], [-9.825, 2.029, 15.093], [-3.261, 2.029, 15.092], [-0.006, 5.103, 15.143], [-9.811, 5.104, 15.143], [-3.275, 5.104, 15.143], [-6.543, 0.496, 15.995], [-6.543, 3.567, 15.989], [-0.006, 0.492, 16.004], [-0.005, 3.562, 16.0], [-9.81, 3.565, 16.034], [-9.81, 0.492, 16.039], [-3.276, 3.565, 16.034], [-3.276, 0.492, 16.039], [-11.446, 2.027, 16.801], [-1.64, 2.027, 16.801], [-8.17, 5.106, 16.827], [-4.916, 5.106, 16.827], [-8.187, 2.03, 16.813], [-4.898, 2.03, 16.813], [-11.445, 5.105, 16.839], [-1.641, 5.105, 16.839], [-0.006, 3.565, 18.673], [-9.813, 3.566, 18.678], [-6.543, 3.568, 18.673], [-3.273, 3.566, 18.678], [-0.006, 0.494, 18.678], [-9.813, 0.494, 18.683], [-6.543, 0.495, 18.676], [-3.273, 0.494, 18.683], [-11.447, 2.031, 19.464], [-8.177, 2.032, 19.462], [-4.909, 2.032, 19.462], [-1.639, 2.031, 19.464], [-11.449, 5.106, 19.462], [-8.178, 5.107, 19.459], [-4.908, 5.107, 19.459], [-1.637, 5.106, 19.462], [-11.447, 3.568, 20.446], [-8.178, 3.568, 20.445], [-4.908, 3.568, 20.445], [-1.639, 3.568, 20.446], [-11.448, 0.493, 20.451], [-8.177, 0.494, 20.452], [-4.909, 0.494, 20.452], [-1.638, 0.493, 20.451], [-9.812, 2.033, 21.232], [-6.543, 2.033, 21.234], [-3.274, 2.033, 21.232], [-0.006, 2.033, 21.234], [-9.813, 5.104, 21.229], [-6.543, 5.105, 21.232], [-3.273, 5.104, 21.229], [-0.006, 5.103, 21.234]]}}], "notes_on_the_results": {"notes": ["the search could add or remove atoms at the chemical potentials given, as if from a reservoir, and the interface energy includes what that gained; had the two crystals been their only source, with pure elements left over or the alloy's proportions shifted, the same cells would give 1.35 J/m², or less if those elements reacted in turn"]}, "run_times": ["structure search with the learned potential PET-MAD, 8 runs (113 to 183 atoms): 686 to 1,339 s each on 16 vCPUs (AMD EPYC).", "r²SCAN relaxation in our DFT code (178 atoms): 266 s on 16 vCPUs (AMD EPYC).", "r²SCAN single point in our DFT code (178 atoms): 747 s on 16 vCPUs (Intel Xeon)."]}